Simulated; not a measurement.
{"series": "Ions by the loss of Me from SiMeₙF, in the gas", "what_changes": "the number of Me ligands, n", "about": "These values are gathered from the members' own records, and the series may have further members that aren't given here. A pair of members is compared in the methods that have both. The methods disagree on it if two put it in opposite orders, each by more than any stated margin, and it's otherwise too close to tell if one is within that margin. Signs are counted likewise. A percentage is null where the mean size is within the margin. Agreement between methods doesn't show that they're right.", "quantities": [{"quantity": "the threshold at 0 K of dissociative attachment, with the electron on what is lost, in eV", "methods_and_checks": ["A threshold is the least energy that an electron has to bring for the parts at rest, with no barrier or resonance calculated, and a negative one means that the step gives out energy. Single points in PySCF, in a triple-zeta basis with diffuse functions (quadruple zeta for CCSD(T)), on ωB97X-D3(BJ) structures, with a shared spin–orbit shift and, unless the value is vertical, zero-point energy. A member may never have been made. Each ion has the lowest form that any start reached. Other isomers weren't searched for, and may lie lower. Thresholds of attachment aren't checked against measurements."], "members": [{"member": "e⁻ + SiMeF → SiF + CH3⁻", "ωB97M-V": 3.23, "PBE0-D3(BJ)": 3.2, "r²SCAN-D4": 3.12, "B2GP-PLYP-D3(BJ)": 3.17, "CCSD(T)": 3.15}, {"member": "e⁻ + SiMe2F → SiMeF + CH3⁻", "ωB97M-V": 2.16, "PBE0-D3(BJ)": 2.57, "r²SCAN-D4": 2.61, "B2GP-PLYP-D3(BJ)": 2.4, "CCSD(T)": 2.25}, {"member": "e⁻ + SiMe3F → SiMe2F + CH3⁻", "ωB97M-V": 4.07, "PBE0-D3(BJ)": 3.97, "r²SCAN-D4": 3.87, "B2GP-PLYP-D3(BJ)": 4.0, "CCSD(T)": 4.0}], "agreement": {"margin": 0.05, "all methods": {"on_each_member's_sign": {"agree": 3, "disagree": 0}, "on_each_pair's_order": {"agree": 3, "disagree": 0}}, "PBE0-D3(BJ) against ωB97M-V": {"on_each_member's_sign": {"agree": 3, "disagree": 0}, "on_each_pair's_order": {"agree": 3, "disagree": 0}, "mean_difference": 0.0933, "mean_absolute_difference_as_percent_of_the_mean_size": 5.7, "mean_absolute_difference_in_changes_between_members_as_percent_of_their_mean_size": 26.7}, "r²SCAN-D4 against ωB97M-V": {"on_each_member's_sign": {"agree": 3, "disagree": 0}, "on_each_pair's_order": {"agree": 3, "disagree": 0}, "mean_difference": 0.0467, "mean_absolute_difference_as_percent_of_the_mean_size": 8.0, "mean_absolute_difference_in_changes_between_members_as_percent_of_their_mean_size": 34.0}, "B2GP-PLYP-D3(BJ) against ωB97M-V": {"on_each_member's_sign": {"agree": 3, "disagree": 0}, "on_each_pair's_order": {"agree": 3, "disagree": 0}, "mean_difference": 0.0367, "mean_absolute_difference_as_percent_of_the_mean_size": 3.9, "mean_absolute_difference_in_changes_between_members_as_percent_of_their_mean_size": 16.2}, "CCSD(T) against ωB97M-V": {"on_each_member's_sign": {"agree": 3, "disagree": 0}, "on_each_pair's_order": {"agree": 3, "disagree": 0}, "mean_difference": -0.02, "mean_absolute_difference_as_percent_of_the_mean_size": 2.5, "mean_absolute_difference_in_changes_between_members_as_percent_of_their_mean_size": 8.9}}}, {"quantity": "the threshold at 0 K of dissociative ionisation, in eV", "methods_and_checks": ["A threshold is the least energy that an electron has to bring for the parts at rest, with no barrier or resonance calculated, and a negative one means that the step gives out energy. Single points in PySCF, in a triple-zeta basis with diffuse functions (quadruple zeta for CCSD(T)), on ωB97X-D3(BJ) structures, with a shared spin–orbit shift and, unless the value is vertical, zero-point energy. A member may never have been made. Each ion has the lowest form that any start reached. Other isomers weren't searched for, and may lie lower. The check that follows covers only the members that are marked as within it. On 16 measured thresholds of dissociative ionisation (of halomethanes, three hydrides and three carbonyls), ωB97M-V is off by a mean of 0.25 eV (2.1%), which passes the limit of 3% that was set beforehand, as do its trends."], "members": [{"member": "e⁻ + SiMeF → SiF⁺ + CH3 + 2 e⁻", "ωB97M-V": 10.44, "PBE0-D3(BJ)": 10.65, "r²SCAN-D4": 10.56, "B2GP-PLYP-D3(BJ)": 10.46, "CCSD(T)": 10.56}, {"member": "e⁻ + SiMe2F → SiMeF⁺ + CH3 + 2 e⁻", "ωB97M-V": 11.01, "PBE0-D3(BJ)": 11.13, "r²SCAN-D4": 11.01, "B2GP-PLYP-D3(BJ)": 11.04, "CCSD(T)": 11.16}, {"member": "e⁻ + SiMe3F → SiMe2F⁺ + CH3 + 2 e⁻", "ωB97M-V": 10.72, "PBE0-D3(BJ)": 10.7, "r²SCAN-D4": 10.58, "B2GP-PLYP-D3(BJ)": 10.67, "CCSD(T)": 10.83}], "agreement": {"margin": 0.05, "all methods": {"on_each_member's_sign": {"agree": 3, "disagree": 0}, "on_each_pair's_order": {"agree": 2, "disagree": 0, "too_close_to_tell": 1}}, "PBE0-D3(BJ) against ωB97M-V": {"on_each_member's_sign": {"agree": 3, "disagree": 0}, "on_each_pair's_order": {"agree": 2, "disagree": 0, "too_close_to_tell": 1}, "mean_difference": 0.103, "mean_absolute_difference_as_percent_of_the_mean_size": 1.1, "mean_absolute_difference_in_changes_between_members_as_percent_of_their_mean_size": 40.4}, "r²SCAN-D4 against ωB97M-V": {"on_each_member's_sign": {"agree": 3, "disagree": 0}, "on_each_pair's_order": {"agree": 2, "disagree": 0, "too_close_to_tell": 1}, "mean_difference": -0.00667, "mean_absolute_difference_as_percent_of_the_mean_size": 0.8, "mean_absolute_difference_in_changes_between_members_as_percent_of_their_mean_size": 45.6}, "B2GP-PLYP-D3(BJ) against ωB97M-V": {"on_each_member's_sign": {"agree": 3, "disagree": 0}, "on_each_pair's_order": {"agree": 3, "disagree": 0}, "mean_difference": 0.0, "mean_absolute_difference_as_percent_of_the_mean_size": 0.3, "mean_absolute_difference_in_changes_between_members_as_percent_of_their_mean_size": 14.0}, "CCSD(T) against ωB97M-V": {"on_each_member's_sign": {"agree": 3, "disagree": 0}, "on_each_pair's_order": {"agree": 3, "disagree": 0}, "mean_difference": 0.127, "mean_absolute_difference_as_percent_of_the_mean_size": 1.2, "mean_absolute_difference_in_changes_between_members_as_percent_of_their_mean_size": 7.0}}}, {"quantity": "the threshold at 0 K of dissociative attachment, with the electron on what remains, in eV", "methods_and_checks": ["A threshold is the least energy that an electron has to bring for the parts at rest, with no barrier or resonance calculated, and a negative one means that the step gives out energy. Single points in PySCF, in a triple-zeta basis with diffuse functions (quadruple zeta for CCSD(T)), on ωB97X-D3(BJ) structures, with a shared spin–orbit shift and, unless the value is vertical, zero-point energy. A member may never have been made. Each ion has the lowest form that any start reached. Other isomers weren't searched for, and may lie lower. Thresholds of attachment aren't checked against measurements."], "members": [{"member": "e⁻ + SiMeF → SiF⁻ + CH3", "ωB97M-V": 2.54, "PBE0-D3(BJ)": 2.18, "r²SCAN-D4": 1.97, "B2GP-PLYP-D3(BJ)": 2.35, "CCSD(T)": 2.37}, {"member": "e⁻ + SiMe2F → SiMeF⁻ + CH3", "ωB97M-V": 1.95, "PBE0-D3(BJ)": 1.99, "r²SCAN-D4": 1.89, "B2GP-PLYP-D3(BJ)": 2.0, "CCSD(T)": 1.94}, {"member": "e⁻ + SiMe3F → SiMe2F⁻ + CH3", "ωB97M-V": 2.9, "PBE0-D3(BJ)": 2.89, "r²SCAN-D4": 2.79, "B2GP-PLYP-D3(BJ)": 2.9, "CCSD(T)": 2.87}], "agreement": {"margin": 0.05, "all methods": {"on_each_member's_sign": {"agree": 3, "disagree": 0}, "on_each_pair's_order": {"agree": 3, "disagree": 0}}, "PBE0-D3(BJ) against ωB97M-V": {"on_each_member's_sign": {"agree": 3, "disagree": 0}, "on_each_pair's_order": {"agree": 3, "disagree": 0}, "mean_difference": -0.11, "mean_absolute_difference_as_percent_of_the_mean_size": 5.5, "mean_absolute_difference_in_changes_between_members_as_percent_of_their_mean_size": 42.1}, "r²SCAN-D4 against ωB97M-V": {"on_each_member's_sign": {"agree": 3, "disagree": 0}, "on_each_pair's_order": {"agree": 3, "disagree": 0}, "mean_difference": -0.247, "mean_absolute_difference_as_percent_of_the_mean_size": 10.0, "mean_absolute_difference_in_changes_between_members_as_percent_of_their_mean_size": 53.7}, "B2GP-PLYP-D3(BJ) against ωB97M-V": {"on_each_member's_sign": {"agree": 3, "disagree": 0}, "on_each_pair's_order": {"agree": 3, "disagree": 0}, "mean_difference": -0.0467, "mean_absolute_difference_as_percent_of_the_mean_size": 3.2, "mean_absolute_difference_in_changes_between_members_as_percent_of_their_mean_size": 25.3}, "CCSD(T) against ωB97M-V": {"on_each_member's_sign": {"agree": 3, "disagree": 0}, "on_each_pair's_order": {"agree": 3, "disagree": 0}, "mean_difference": -0.07, "mean_absolute_difference_as_percent_of_the_mean_size": 2.8, "mean_absolute_difference_in_changes_between_members_as_percent_of_their_mean_size": 16.8}}}]}